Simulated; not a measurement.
{"formula": "Sr2Pt3AuSi4", "space_group": "P-4m2", "property": "surface energy and work function", "of": {"face": "(1 0 0)", "terminations": ["SrPt2Si2, with SrPtAuSi2 at 2.17 Å beneath it as cut", "SrPtAuSi2, with SrPt2Si2 at 2.17 Å beneath it as cut"]}, "method": {"name": "r²SCAN on a slab", "program": "dft", "known_error": "In our r²SCAN tests, work functions were 0.2 eV too low on average and up to 0.7 (37 faces of 16 crystals), and five elements' mean surface energies within 21% of measurement; compounds' are untested."}, "notes": ["The surface stress is rough: in our test on one face of a metal, it went from 0.8 to 1.9 N/m with the mesh and the thickness.", "The cut breaks 13.9 Sr–Si (3.26 to 3.30 Å), 11.6 Sr–Pt (3.31 to 3.34 Å), 7.0 Pt–Si (2.47 to 2.54 Å), 4.6 Pt–Au (3.07 Å), 2.3 Au–Si (2.54 Å) and 2.3 Sr–Au (3.34 Å) bonds per nm², for the two new faces together.", "The slab's two sides differ, so its energy and stress are their means, and any pair of numbers is in the order of the terminations.", "The slab is bare and stoichiometric. A learned potential (PET-OMat) chose its cut and starting positions, from which r²SCAN relaxed it, with its middle held. A reconstruction may have been missed, and no other thickness was tried.", "The values leave out spin–orbit coupling."], "values": {"mean_surface_energy_J_per_m2": 1.06, "work_function_eV": [3.88, 3.91], "mean_tensile_surface_stress_averaged_over_directions_N_per_m": 1.9, "outer_atoms_move_out_from_slab_middle_A": [{"Sr": 0.13, "Pt": {"least": -0.28, "greatest": -0.09}, "Si": {"least": -0.01, "greatest": 0.1}}, {"Sr": 0.12, "Pt": -0.11, "Au": -0.13, "Si": -0.03}]}, "structure": {"cell": {"a": 4.336, "c": 9.931}, "sites": [["Sr", "2g", 0, 0.5, 0.2552], ["Pt", "1a", 0, 0, 0], ["Pt", "2g", 0, 0.5, 0.619], ["Au", "1b", 0.5, 0.5, 0], ["Si", "1c", 0.5, 0.5, 0.5], ["Si", "1d", 0, 0, 0.5], ["Si", "2g", 0, 0.5, 0.8671]], "relaxed_in": "r²SCAN", "starting_structure": "a calculated one from the Alexandria database", "slab": {"atoms": 30, "thickness_A": 13.0, "surface_cell": {"a": 4.34, "b": 9.93, "gamma": 90.0}}}, "ground_state": {"method": "r²SCAN", "program": "dft", "energy_above_hull_meV_per_atom": 21, "magnetic_order": "none"}, "run_times": {"this_property": ["The learned potential PET-OMat, first guess at the structure, which DFT may not use (10 atoms): 8 s on 4 vCPUs (Intel Xeon).", "The learned potential PET-OMat, screening and relaxations of candidate slabs, 3 runs (at most 112 atoms): from 37 s (1 face) to 5.5 min (13 faces) on 16 vCPUs, summing to 6.9 min.", "r²SCAN relaxation in a fixed cell, 5 runs (cell with vacuum): from 29 s (40 atoms, 36 k-points, 5 steps) to 75 s (40 atoms, 45 k-points, 4 steps) on 16 vCPUs (AMD EPYC), summing to 4.0 min.", "r²SCAN single point, 9 runs: from 19 s (10 atoms, 1,105 k-points) to 61 s (40 atoms, 91 k-points, cell with vacuum) on 16 vCPUs, summing to 5.0 min.", "Together these used 4.2 vCPU-hours.", "These runs were for 5 cuts of its faces together."]}}